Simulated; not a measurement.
{"formula": "C17H26N2O9", "space_group": "P1", "property": "spin–orbit splittings at the band edges", "method": {"name": "r²SCAN with spin–orbit coupling", "program": "dft", "known_error": "In our tests on 11 semiconductors with no atom heavier than tellurium, r²SCAN's split-off energies were typically 5% under the measured ones (in Carrier and Wei, arXiv:cond-mat/0403409), while its gaps are usually too narrow, and its spin splittings have had only one test against measurement (Sakano et al., arXiv:1205.3005)."}, "notes": ["The bands, and so the gap, were made self-consistent with spin–orbit coupling, with no atom moved.", "Coordinates of k are in the reciprocal axes of the conventional cell.", "The remaining notes are on the crystal's structure and ground state.", "In a crystal of molecules, the gap in r²SCAN+rVV10 was typically 35 to 45% narrower than by G₀W₀ in our tests."], "values": {"r²SCAN_gap_without_the_coupling_eV": 4.68, "r²SCAN_gap_with_the_coupling_eV": 4.68, "valence_top_at": "near k = (0.5, 0, 0.33)", "conduction_bottom_at": "near k = (0.4, 0.46, 0.29)", "valence_spin_splitting_meV": 0, "valence_spin_splitting_coefficient_α_eV_Å": "under 0.05", "conduction_spin_splitting_meV": 0}, "structure": {"cell": {"a": 4.906, "b": 9.18, "c": 10.424, "alpha": 87.7, "beta": 80.84, "gamma": 85.98}, "sites": [["C", "1a", 0, 0, 0], ["C", "1a", 0.0288, 0.7558, 0.6588], ["C", "1a", 0.1273, 0.8571, 0.7508], ["C", "1a", 0.1624, 0.7729, 0.8775], ["C", "1a", 0.2143, 0.8715, 0.9849], ["C", "1a", 0.2425, 0.162, 0.8237], ["C", "1a", 0.3076, 0.3582, 0.5043], ["C", "1a", 0.2916, 0.6219, 0.2667], ["C", "1a", 0.3847, 0.2513, 0.6064], ["C", "1a", 0.3945, 0.5368, 0.9043], ["C", "1a", 0.384, 0.7112, 0.1468], ["C", "1a", 0.6584, 0.4485, 0.8625], ["C", "1a", 0.7153, 0.9063, 0.378], ["C", "1a", 0.7808, 0.7986, 0.482], ["C", "1a", 0.8421, 0.187, 0.1577], ["C", "1a", 0.9251, 0.2981, 0.2434], ["C", "1a", 0.983, 0.0801, 0.8693], ["H", "1a", 0.0912, 0.3979, 0.5242], ["H", "1a", 0.1489, 0.2982, 0.235], ["H", "1a", 0.0674, 0.6226, 0.2896], ["H", "1a", 0.1861, 0.6692, 0.6276], ["H", "1a", 0.2476, 0.1166, 0.1082], ["H", "1a", 0.3534, 0.3068, 0.4103], ["H", "1a", 0.2783, 0.2339, 0.8993], ["H", "1a", 0.331, 0.8946, 0.7062], ["H", "1a", 0.4384, 0.4506, 0.5006], ["H", "1a", 0.4256, 0.0891, 0.7956], ["H", "1a", 0.378, 0.5105, 0.2496], ["H", "1a", 0.4271, 0.9052, 0.9644], ["H", "1a", 0.3783, 0.6615, 0.3481], ["H", "1a", 0.4916, 0.9304, 0.3915], ["H", "1a", 0.6414, 0.3874, 0.7766], ["H", "1a", 0.6946, 0.3722, 0.9415], ["H", "1a", 0.778, 0.8574, 0.2831], ["H", "1a", 0.8329, 0.5161, 0.8382], ["H", "1a", 0.8079, 0.1608, 0.8856], ["H", "1a", 0.7995, 0.9555, 0.0334], ["H", "1a", 0.8437, 0.4058, 0.2139], ["H", "1a", 0.8362, 0.7105, 0.7041], ["H", "1a", 0.8721, 0.0272, 0.6969], ["H", "1a", 0.8345, 0.2751, 0.3443], ["H", "1a", 0.8183, 1.0066, 0.3817], ["H", "1a", 0.9787, 0.7142, 0.9145], ["O", "1a", 0.193, 0.255, 0.7138], ["O", "1a", 0.2004, 0.4949, 0.9797], ["O", "1a", 0.1716, 0.7919, 0.1077], ["O", "1a", 0.3986, 0.6707, 0.8456], ["O", "1a", 0.5974, 0.1736, 0.5951], ["O", "1a", 0.5979, 0.1778, 0.1435], ["O", "1a", 0.6202, 0.7108, 0.0911], ["O", "1a", 0.6742, 0.6833, 0.5071], ["O", "1a", 0.9747, 0.8439, 0.5464], ["N", "1a", 0.0502, 0.0989, 0.0971], ["N", "1a", 0.917, 0.9758, 0.7798]], "relaxed_in": "r²SCAN+rVV10", "starting_structure": "a measured one from the Crystallography Open Database"}, "ground_state": {"method": "r²SCAN+rVV10", "program": "dft", "energy_above_hull_meV_per_atom": 171, "magnetic_order": "none"}, "notes_on_the_results": {"notes": ["Without the coupling, neither edge is a threefold level that lies clear of the other bands, so no split-off energy is given.", "Spins at the valence edge: the band's two branches lie within 1 meV of each other. Near the zone-boundary point k = (0.5, 0, 0.5) they have no splitting that is linear in k, or one with a coefficient under 0.05 eV Å.", "Spins at the conduction edge: the band's two branches lie within 1 meV of each other. The edge lies 0.171 Å⁻¹ from the zone-boundary point k = (0.5, 0.5, 0.5), where time reversal makes them meet, and 3.9 meV lower than the band there. That is more than the splitting, so the edge has been moved by something else, and no linear coefficient describes it.", "The remaining notes are on the crystal's structure and ground state.", "Its volume ends 11% smaller than in the measured structure from which it began. The calculation leaves out thermal and zero-point expansion."]}, "run_times": {"this_property": ["r²SCAN single point, 2 runs (54 atoms): 15 s (84 k-points) and 16 s (24 k-points) on 16 vCPUs.", "r²SCAN single point with band energies, 2 runs (54 atoms, 24 k-points): 17 s (bands at 45 k-points) and 35 s (bands at 114 k-points) on 16 vCPUs (AMD EPYC).", "r²SCAN+SOC single point with band energies (54 atoms, 24 k-points, with a search for the band edges over many further k-points): 1.9 min on 16 vCPUs (AMD EPYC).", "Together these used 53 vCPU-minutes."]}}